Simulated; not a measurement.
{"formula": "Y3Ru3Ga8", "space_group": "Immm", "property": "optical response and colour of a metal", "method": {"name": "r²SCAN", "program": "dft", "known_error": "In our tests on 21 metals, its reflectance near 633 nm missed the measured one by 4 percentage points in the median, but by 19 to 28 in copper, TiN and AuAl₂, and in an earlier test by 38 in VN."}, "notes": ["The spectrum is that of independent particles, without local fields or spin–orbit coupling. The free electrons' damping isn't calculated, but taken as 0.1 eV. The transitions between bands are smeared by 0.1 eV, and their lifetimes, which would smooth peaks and dips, are left out.", "A reflectance is a flat surface's at normal incidence, and the colour is that of its mirror reflection in daylight. They and ε are means over polarisations. The film is free-standing and has that mean ε, and the sunlight is AM1.5G. The sphere is far smaller than the wavelength, and a value for a range is a mean over photon energy. The dip is the lowest clear local minimum from 390 to 750 nm, and its place is only rough.", "The lowest plasmon is taken as the first energy at which ε₁ rises through zero with an ε₂ under 2, or under 5 if that zero is sharp. The strongest peak of energy loss can lie far higher. Over 8 eV ε₁ often grazes zero, so the plasmon can be many eV wide, and another zero could have counted. Its energy hasn't been tested against measurement."], "structure": {"cell": {"a": 4.164, "b": 9.686, "c": 12.492}, "sites": [["Y", "2a", 0, 0, 0], ["Y", "4i", 0, 0, 0.3332], ["Ru", "2d", 0.5, 0, 0.5], ["Ru", "4h", 0, 0.2292, 0.5], ["Ga", "8l", 0, 0.2856, 0.1194], ["Ga", "8l", 0, 0.3661, 0.3303]], "relaxed_in": "r²SCAN", "starting_structure": "a calculated one from the Alexandria database"}, "values": {"unscreened_plasma_energy_of_free_electrons_eV": 2.93, "least_unscreened_plasma_energy_over_polarisations_eV": 2.15, "polarisation_of_plasmon_and_onset": "along b", "lowest_plasmon_eV": 14.54, "interband_onset_eV": null, "reflectance_percent": {"450 nm": 47, "550 nm": 48, "633 nm": 52, "650 nm": 53}, "permittivity_at_633_nm": {"ε1": 0.29, "ε2": 18}, "dip_in_reflectance": {"wavelength_nm": 500, "reflectance_percent": 45}, "interband_ε2": {"0.5 eV": 76, "0.75 eV": 53, "1 eV": 39, "1.25 eV": 24, "1.5 eV": 24, "2 eV": 18, "3 eV": 16, "5 eV": 10}, "colour_CIELAB": {"L*": 75, "a*": 4, "b*": 1, "C*": 4}, "sunlight_absorbed_by_an_opaque_piece_percent": 44, "daylight_through_a_10_nm_film_percent": 28, "width_of_hyperbolic_range_eV": 0.0, "absorption_of_a_small_sphere_in_water_um2_per_um3": {"400 to 700 nm": 14, "700 to 1350 nm": 5.5}, "mean_interband_ε2_from_800_to_2500_nm": 40}, "ground_state": {"method": "r²SCAN", "program": "dft", "energy_above_hull_meV_per_atom": 47, "magnetic_order": "none"}, "notes_on_the_results": {"notes": ["The free electrons' plasma energy is 2.93 eV (3.2 along a, 3.3 along b and 2.1 along c). The plasmon is given for light polarised along b, where the crystal conducts best. That polarisation's ε₁ first rises through zero at 1.31 eV, but with an ε₂ of 24 that is too damped to count as a plasmon. The lowest zero that is sharp, or has little loss, is the plasmon at 14.54 eV.", "For light polarised along b, the ε₂ of the transitions between bands is already over 1 at 0.3 eV, the lowest energy that is looked at, so no onset is given. A clear window, in which it stays under 1 just above the plasmon, is looked for only where the plasmon lies under 5 eV.", "At 633 nm, by axis, ε is 2.2 + 19i along a, −4.1 + 19i along b and 2.8 + 17i along c. Depending on the polarisation, it reflects 51% along a, 57% along b and 49% along c, a contrast of 8 points.", "The absorption of a small sphere of it in water has no strong, clear peak between 0.5 and 5 eV, but rises to 47 μm² per μm³ by 5 eV. The sphere's plasmon needs ε₁ near −3.5 and a small ε₂.", "From 4.57 eV to 5.46 eV, ε₁ is negative for one polarisation and positive for another, and that is the widest of several such stretches. But to count as hyperbolic it has to be larger in size than ε₂ in both, and no such range is 0.05 eV wide. Within that stretch it comes nearest at 5.24 eV, where ε is 1.7 + 10i along a, −1.6 + 9.4i along b and −4.9 + 11i along c."]}, "run_times": {"this_property": ["r²SCAN single point with independent-particle optics (14 atoms, 288 k-points, 144-point k-mesh for the optics, 199 bands, k·p interpolation between the k-points): 4.5 min on 4 vCPUs (Intel Xeon)."]}}